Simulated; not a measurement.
{"formula": "Cs3TlMg2Br8", "space_group": "P-3m1", "property": "refractive index and optical absorption", "method": {"name": "r²SCAN with spin–orbit coupling, by independent particles, with the shift that would give HSE06's gap without the coupling, and without excitons, local fields or phonons", "program": "dft", "known_error": "In our tests it missed 15 measured gaps of compounds of Tl, Pb or Bi by 0.4 eV on average, mostly too low, and eight refractive indices were 4% too high."}, "notes": ["Each transition is smeared by 0.1 eV, which limits how well an onset is placed.", "In our tests on five halides of Tl or Pb, HSE06's gap with the coupling was 0.4 to 1.0 eV narrower than the measured one.", "The remaining notes are on the crystal's structure and ground state.", "Without spin–orbit coupling, the gap in r²SCAN+rVV10 of a halide of Tl or Pb is typically about 10% too narrow.", "With spin–orbit coupling a gap in r²SCAN+rVV10 is usually too narrow, so it needn't be nearer the real one than the gap without."], "values": {"refractive_index_at_long_wavelengths": 1.73, "electronic_permittivity": 3.01, "refractive_index_at_589_nm": 1.77, "refractive_index_at_589_nm_by_polarisation": {"across c": 1.76, "along c": 1.81}, "birefringence_at_long_wavelengths": 0.051, "birefringence_at_589_nm": 0.056, "abbe_number": 26, "onset_of_direct_absorption_at_1_per_μm_eV": 4.65, "onset_above_band_gap_eV": 0.22, "onset_of_direct_absorption_at_10_per_μm_eV": 4.65, "direct_absorption_at_589_nm_per_μm": 0, "efficiency_of_an_ideal_solar_cell_0.5_μm_thick_by_direct_absorption_percent": 0.0}, "structure": {"cell": {"a": 7.869, "c": 10.238}, "sites": [["Cs", "1a", 0, 0, 0], ["Cs", "2d", "1/3", "2/3", 0.3882], ["Tl", "1b", 0, 0, 0.5], ["Mg", "2d", "1/3", "2/3", 0.815], ["Br", "2d", "1/3", "2/3", 0.0522], ["Br", "6i", 0.1694, 0.8306, 0.7072]], "relaxed_in": "r²SCAN+rVV10", "starting_structure": "a calculated one from the Alexandria database"}, "ground_state": {"method": "r²SCAN+rVV10", "program": "dft", "energy_above_hull_meV_per_atom": 78, "magnetic_order": "none"}, "notes_on_the_results": {"notes": ["Every transition is moved up by 0.40 eV, which without the coupling would make the least direct gap 5.00 eV, as in HSE06. The coupling narrows r²SCAN's least direct gap by 0.35 eV, to 4.25 eV, which the shift makes 4.65 eV. It narrows r²SCAN's band gap by 0.48 eV, and the same change turns the 4.91 eV in HSE06 into 4.43 eV.", "Up to 12 eV, the mean ε₂, smoothed by 0.1 eV, has peaks of 2.5 at 6.0 eV and 4.0 at 8.0 eV.", "Without the coupling, by the same functional and shift, absorption would reach 1 per μm at 5.00 eV, which is 0.09 eV above its band gap of 4.91 eV; the index at 589 nm would be 1.76; the Abbe number would be 27.8; a film's efficiency would be 0.0%."]}, "run_times": {"this_property": ["r²SCAN single point, 2 runs (14 atoms): 13 s (18 k-points) and 21 s (100 k-points) on 4 vCPUs (Intel Xeon).", "r²SCAN single point with band energies, 2 runs (14 atoms, 18 k-points): 8 s (bands at 31 k-points) and 12 s (bands at 46 k-points) on 16 vCPUs (Intel Xeon).", "r²SCAN single point with band energies (14 atoms, 18 k-points, bands at 12 k-points): 21 s on 4 vCPUs (Intel Xeon).", "HSE06 single point with band energies (14 atoms, 18 k-points, bands at 3 k-points): 21 s on 16 vCPUs (Intel Xeon).", "r²SCAN+SOC single point with band energies (14 atoms, 18 k-points, with a search for the band edges over many further k-points): 14 s on 16 vCPUs (Intel Xeon).", "r²SCAN+SOC single point with independent-particle optics (14 atoms, 48 k-points, 1,296-point k-mesh for the optics, 300 bands): 12 min on 16 vCPUs (Intel Xeon).", "r²SCAN single point with independent-particle optics (14 atoms, 48 k-points, 1,296-point k-mesh for the optics, 150 bands): 59 s on 16 vCPUs (Intel Xeon).", "r²SCAN single point with independent-particle optics (14 atoms, 36 k-points, 150 bands, k·p interpolation between the k-points): 45 s on 4 vCPUs (Intel Xeon).", "Together these used 3.9 vCPU-hours."]}}